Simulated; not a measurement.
{"formula": "C9H15N3O", "space_group": "P-1", "property": "refractive index and optical absorption", "method": {"name": "r²SCAN+rVV10 by independent particles, moved to HSE06's gap, without excitons, local fields, phonons or spin–orbit coupling", "program": "dft", "known_error": "In our tests on three crystals of molecules or rare-gas atoms the refractive index was 6 to 9% too high, partly because their relaxed cells are denser than the measured ones."}, "notes": ["Local fields, which are strong in a molecule or a molecular ion, would lower the index most along its bonds, and can halve the birefringence, though they hardly changed a carbonate's.", "The onsets rest on HSE06's gap, which is too narrow in such crystals, and leave out excitons, which lower a real edge and so take back much of that error, or reverse it. In our two tests, that gap lay 0.3 and 0.4 eV above the measured edge of absorption.", "Coordinates of k are in the reciprocal axes of the conventional cell.", "The remaining notes are on the crystal's structure and ground state.", "In a crystal of molecules, the gap in r²SCAN+rVV10 was typically 35 to 45% narrower than by G₀W₀ in our tests."], "structure": {"cell": {"a": 7.549, "b": 7.843, "c": 7.918, "alpha": 95.44, "beta": 99.05, "gamma": 103.02}, "sites": [["C", "2i", 0.008, 0.2557, 0.1144], ["C", "2i", 0.0993, 0.7217, 0.4287], ["C", "2i", 0.1068, 0.4984, 0.7992], ["C", "2i", 0.2162, 0.2482, 0.6775], ["C", "2i", 0.2231, 0.8687, 0.3578], ["C", "2i", 0.2909, 0.5664, 0.9186], ["C", "2i", 0.3199, 0.8724, 0.858], ["C", "2i", 0.3542, 0.3266, 0.568], ["C", "2i", 0.3918, 0.7315, 0.8608], ["H", "2i", 0.0682, 0.771, 0.5516], ["H", "2i", 0.1359, 1.0004, 0.9493], ["H", "2i", 0.1411, 0.114, 0.6204], ["H", "2i", 0.1663, 0.6146, 0.4506], ["H", "2i", 0.1521, 0.9702, 0.3207], ["H", "2i", 0.2685, 0.8166, 0.2437], ["H", "2i", 0.2604, 0.5921, 0.0481], ["H", "2i", 0.2838, 0.2381, 0.8069], ["H", "2i", 0.2837, 0.3359, 0.4388], ["H", "2i", 0.345, 0.9321, 0.4559], ["H", "2i", 0.3714, 0.4684, 0.9243], ["H", "2i", 0.3982, 0.9969, 0.8296], ["H", "2i", 0.4326, 0.4588, 0.6273], ["H", "2i", 0.4525, 0.2455, 0.5551], ["H", "2i", 0.5258, 0.7384, 0.825], ["O", "2i", 0.1423, 0.2151, 0.061], ["N", "2i", 0.0263, 0.4195, 0.1985], ["N", "2i", 0.0772, 0.3497, 0.6893], ["N", "2i", 0.1493, 0.879, 0.898]], "relaxed_in": "r²SCAN+rVV10", "starting_structure": "a measured one from the Crystallography Open Database"}, "values": {"refractive_index_at_long_wavelengths": 1.7, "electronic_permittivity": 2.89, "refractive_index_at_589_nm": 1.73, "refractive_index_at_589_nm_by_polarisation": {"at 19° from c": 1.57, "at 43° from a": 1.72, "at 37° from b": 1.89}, "birefringence_at_long_wavelengths": 0.284, "birefringence_at_589_nm": 0.321, "abbe_number": 30, "onset_of_direct_absorption_at_1_per_μm_eV": 4.85, "onset_above_band_gap_eV": 0.09, "onset_of_direct_absorption_at_10_per_μm_eV": 4.95, "direct_absorption_at_589_nm_per_μm": 0, "efficiency_of_an_ideal_solar_cell_0.5_μm_thick_by_direct_absorption_percent": 0.0}, "ground_state": {"method": "r²SCAN+rVV10", "program": "dft", "energy_above_hull_meV_per_atom": 143, "magnetic_order": "none"}, "notes_on_the_results": {"notes": ["Every transition is moved up by 0.90 eV, which makes the least direct gap 4.85 eV, as in HSE06. The band gap in HSE06 is 4.76 eV, and without phonons nothing is absorbed between the two.", "The transition across r²SCAN+rVV10's least direct gap, at a point near k = (0.09, 0.12, −0.42), is weak: its Kane energy 2|p|²/m is 0.17 eV, as a mean over polarisations. The first transition at that point whose mean Kane energy is 1 eV or more lies 0.60 eV higher.", "Some polarisation reaches 1 per μm at 4.85 eV, and at 5.53 eV all of them do, a spread of 0.68 eV. The first polarisation lies at 49° from b and the last at 33° from c, 60° apart.", "Up to 12 eV, the mean ε₂, smoothed by 0.1 eV, has peaks of 5.7 at 5.7 eV and 1.3 at 8.6 eV.", "The remaining notes are on the crystal's structure and ground state.", "Its volume ends 8% smaller than in the measured structure from which it began. The calculation leaves out thermal and zero-point expansion."]}, "run_times": {"this_property": ["HSE06 single point with band energies (56 atoms, 18 k-points, bands at 8 k-points): 30 s on 16 vCPUs (AMD EPYC).", "r²SCAN+rVV10 single point with independent-particle optics (56 atoms, 48 k-points, 192 bands, k·p interpolation between the k-points): 37 s on 16 vCPUs (AMD EPYC).", "r²SCAN+rVV10 single point with independent-particle optics (56 atoms, 48 k-points, 1 k-point for the optics, 79 empty bands): 27 s on 16 vCPUs (AMD EPYC).", "Together these used 25 vCPU-minutes."]}}